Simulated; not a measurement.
{"film": "amorphous TiSi₂O₆", "guest": "Al", "method": "Plane-wave PAW DFT in our DFT code, at Γ, in fixed periodic cells with one added atom of the guest. Many starts were proposed by a learned potential, and r²SCAN found every structure here, with a cutoff of 330 eV, coarse grids and a held total spin. Energies are single points at those structures, with a free spin and the program's search for lower electronic states, in r²SCAN, r²SCAN+rVV10 and PBEsol at 570 eV, and in HSE06 and DD-PBE0 at 510 eV. (The cutoffs are smooth, and the program's warnings quote their upper ends, 10% higher.) Another method may prefer another site, spin or path than r²SCAN's. DD-PBE0 is PBE0 with 1/ε∞ of exact exchange, here 0.37. A full shell with a wide gap was tested for a magnetic state only in r²SCAN. There is no spin–orbit coupling, and no thermal or zero-point term. A cell's highest filled and lowest empty Kohn–Sham levels are given where they lie at the guest, shifted for its images, which can put them outside the gap.", "cells": "The film is modelled by 5 periodic cells, with no surface, which were chosen from 8 for a low energy and a wide gap. They were quenched from the melt, with springs to keep hot anions from pairing: 3 by the learned potential NEP89, under 1 GPa, at a median of about 10 K/ps and 2 by the learned potential PET-MAD-S 1.6 at a median of about 300 K/ps. The learned potential PET-MAD-S 1.6 then annealed each briefly and kept whichever of 210 or more local disturbances lowered it, and r²SCAN+rVV10 relaxed it to zero stress. This record uses 2 of them.", "check_against_measurements": "We found no measured energy of solution or charge level to check these against. Ten ions' bonds in silica, two silicate glasses and As₂Se₃ were a mean of 3.7% from those in X-ray absorption, and mostly too long, which missed our mark of 3%. The measured ions have compensating charges nearby, which these lack, and six are in a glass of another composition.", "known_errors": "Cells scatter by a median 0.14 eV, and in 10 trials another seed's first search moved the stablest energy by a mean of 0.15 eV (each about 6% of a typical one), and at worst by 0.65 eV. In cells four times as large, 9 energies at charge +1 moved by a mean of 0.02 eV (about 1%), 16 at +2 by 0.10 eV (2%), and 10 at higher charges by 0.25 eV (5%), and at worst by 0.53 eV. About a tenth of charged sites have a potential that is centred away from the guest, and can be further off. VASP's r²SCAN, at the same structures, differed from 21 energies of solution by a mean of 0.04 eV (1.5%). A search twice as hard found a site over 0.1 eV lower for 16 of 81 charges, and ended that much higher for 3. Real films have rarer and deeper sites, and other defects, than a few small cells do, and their density may differ.", "film_alone": {"atoms_in_a_cell": {"O": 72, "Si": 24, "Ti": 12}, "density_g_per_cm3": 2.47, "r²SCAN_permittivity_at_Γ_as_a_median_of_three_cells": {"static": 5.7, "optical": 2.7}, "gap_at_Γ_eV": {"r²SCAN": 3.78, "r²SCAN+rVV10": 3.78, "PBEsol": 3.38, "HSE06": 5.08, "DD-PBE0": 7.1}}, "definitions": "An energy of solution is that of moving one atom from its own crystal (fcc Al, relaxed in each semilocal method on a dense mesh), or from the vacuum, to the lowest site found in a cell. Any electrons go to or from the middle of that method's gap. A real contact sets another Fermi level, and each eV higher adds the charge × 1 eV, so a negative energy needn't mean that the metal dissolves. A charge is the whole cell's, and needn't be the guest's oxidation state. Its images are corrected by Kumagai and Oba's scheme. Charges from 0 to +3 were tried. A learned potential relaxed over 100 starts in a cell, in its voids and its bonds, and at each charge r²SCAN relaxed the lowest few and some others. In cell 1 r²SCAN also started from low sites found there for Co and Ir. In cell 2 r²SCAN also started from low sites found there for Co and Ir. The guest replaces no atom, so a slow reaction with the film could end lower. A charge has values only if r²SCAN leaves no loose electron, hole or spin in the film in at least half of the cells, though the film's own bonds may take up or give a pair of electrons. A level under 0 or over the gap lies in a band. Two of the film's atoms count as bonded up to 0.33 Å over their covalent radii's sum, unless both are Si, Ge, B or P and they share two or more N, O or C neighbours. A bond is listed as broken or made only if their distance also changes by over 0.5 Å, and a metal's contacts with metals, Si or Ge aren't listed.", "stablest_charge_at_mid-gap": {"r²SCAN": "+3", "r²SCAN+rVV10": "+3", "PBEsol": "+3", "HSE06": "+3", "DD-PBE0": "+3"}, "its_mean_energy_of_solution_eV": {"from_its_crystal": {"r²SCAN": -3.14, "r²SCAN+rVV10": -3.2, "PBEsol": -2.51}, "from_the_free_atom": {"r²SCAN": -6.73, "r²SCAN+rVV10": -6.94, "PBEsol": -6.32, "HSE06": -6.72, "DD-PBE0": -7.21}}, "references'_moments_μB": {"the_free_atom": 1.0}, "methods_agree_on": {"the_sign_from_its_crystal": true, "the_sign_from_the_free_atom": true}, "by_charge": {"+3": {"mean_from_its_crystal_eV": {"r²SCAN": -3.14, "r²SCAN+rVV10": -3.2, "PBEsol": -2.51}, "mean_from_the_free_atom_eV": {"r²SCAN": -6.73, "r²SCAN+rVV10": -6.94, "PBEsol": -6.32, "HSE06": -6.72, "DD-PBE0": -7.21}, "r²SCAN_lowest_sites": {"cell 1": {"from_its_crystal_eV": -3.38, "charge_correction_in_that_eV": 2.11, "film's_bonds_changed": {"broken": {"Si–O": 1, "Ti–O": 2}, "made": {"Ti–O": 3}}, "neighbours_Å": "O 1.78, O 1.86, O 1.88, O 1.92, O 1.98, O 2.12", "guest's_Bader_charge_e": 2.62, "cell's_moment_μB": 0, "atoms_within_3.6_Å_of_the_guest_xyz": "O -1.77 -0.19 0.08; O 0.28 -0.57 1.75; O 0.05 0.75 -1.73; O 0.30 -1.83 -0.52; O 0.15 1.90 0.52; O 2.12 -0.02 -0.02; Ti 1.99 -1.87 0.29; Ti -0.11 2.71 -1.24; Ti -3.01 0.17 1.22; Ti -0.05 0.17 3.28; Si 0.77 2.74 1.79; Ti -0.87 -2.89 -1.54; Si 0.06 0.98 -3.35; O -1.87 2.71 -1.19; Si 3.38 0.71 -0.85"}, "cell 2": {"from_its_crystal_eV": -2.89, "charge_correction_in_that_eV": 1.95, "film's_bonds_changed": {"broken": {"Ti–O": 3}, "made": {"Ti–O": 5}}, "neighbours_Å": "O 1.67, O 1.69, O 1.74", "guest's_Bader_charge_e": 2.6, "cell's_moment_μB": 0, "atoms_within_3.6_Å_of_the_guest_xyz": "O -0.81 -1.46 -0.16; O 1.43 0.04 0.91; O -0.62 1.38 -0.87; Si 2.38 0.71 2.02; Si -1.08 -3.04 -0.22; Si -0.43 2.96 -1.28; O -1.91 -0.56 -2.66; Ti -2.49 1.07 -2.16; O -3.38 0.63 -0.67"}}}}, "charges_with_no_value": {"0": "In r²SCAN an electron lies in the film, away from the guest, in most or all of the cells.", "+1": "In r²SCAN an electron lies in the film, away from the guest, in most or all of the cells.", "+2": "In r²SCAN an electron lies in the film, away from the guest, in most or all of the cells."}, "notes_on_the_results": {"doubts": ["The search found the cell lower at mid-gap at charge +2, which has no value."]}, "run_times": ["the guest's starting places, by geometry alone, 2 runs: 7 to 8 s each on 4 vCPUs (AMD EPYC).", "relaxations with a learned potential, and not DFT, 16 runs (109 atoms): 7 to 39 s each on one shared H100.", "relaxations at each charge, in r²SCAN at the searches' cutoff, in our DFT code, 2 runs (109 atoms): 850 to 994 s each on 8 vCPUs (AMD EPYC).", "relaxations at each charge, in r²SCAN at the searches' cutoff, in our DFT code, 2 runs (109 atoms): 247 to 249 s each on 4 vCPUs (AMD EPYC 9755).", "single points in r²SCAN, then r²SCAN+rVV10, then PBEsol, with the search for lower states, in our DFT code, 4 runs (108 to 109 atoms): 96 to 295 s each on 8 vCPUs (AMD EPYC, AMD EPYC 9755, Intel Xeon).", "single points in HSE06, then DD-PBE0, with the search for lower states, in our DFT code, 2 runs (108 atoms): 19 to 23 s each on one H200.", "relaxations of the film with the guest taken out, in r²SCAN at the searches' cutoff, in our DFT code, 3 runs (108 atoms): 106 to 492 s each on 4 vCPUs (AMD EPYC 9755, Intel Xeon).", "single points in r²SCAN, with the search for lower states, in our DFT code, 2 runs (108 atoms): 70 to 75 s each on 8 vCPUs (AMD EPYC, AMD EPYC 9755).", "single points in HSE06, then DD-PBE0, with the search for lower states, in our DFT code, 2 runs (109 atoms): 16 to 26 s each on one H100.", "the free atom in r²SCAN, in our DFT code (1 atoms): 227 s on 8 vCPUs (AMD EPYC).", "the free atom in r²SCAN+rVV10, in our DFT code (1 atoms): 298 s on 8 vCPUs (AMD EPYC).", "the free atom in PBEsol, in our DFT code (1 atoms): 52 s on 8 vCPUs (AMD EPYC).", "the free atom in HSE06, in our DFT code (1 atoms): 107 s on 8 vCPUs (AMD EPYC).", "the free atom in DD-PBE0, in our DFT code (1 atoms): 118 s on 8 vCPUs (AMD EPYC).", "the guest's own crystal, relaxed in r²SCAN, in our DFT code (1 atoms): 9 s on 8 vCPUs (AMD EPYC).", "the guest's own crystal, relaxed in r²SCAN+rVV10, in our DFT code (1 atoms): 8 s on 8 vCPUs (AMD EPYC).", "the guest's own crystal, relaxed in PBEsol, in our DFT code (1 atoms): 6 s on 8 vCPUs (AMD EPYC)."]}